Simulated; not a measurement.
{"property": "capture of carriers at a defect's level", "host": "wurtzite GaN", "formula": "GaN", "space_group": "P6_3mc", "defect": "In on a site of Ga next to Mn on a site of Ga", "symbol": "In_Ga–Mn_Ga", "level": "(0/-1)", "series": ["Capture at the levels of In_Ga–Mn_Ga in wurtzite GaN", "Capture at the (0/-1) level of In_Ga in wurtzite GaN, alone and with a neighbouring defect", "Capture at the (0/-1) level of Mn_Ga in wurtzite GaN, alone and with a neighbouring defect"], "method": "Every value is calculated by DFT, and not measured, in our plane-wave PAW DFT code. Each is under its method's name: the screened hybrid HSE06; DD-r²SCAN, which is r²SCAN with a share of 1/ε∞ = 0.184 of unscreened exact exchange; the middle-range hybrid HISS; or plain r²SCAN, whose gap is too narrow. The cell has 156 sites, on r²SCAN's lattice, with one mean-value k-point and smooth cutoffs centred on 480 eV (HSE06 and HISS) and 510 eV (DD-r²SCAN and r²SCAN). Each charge's start came from a search of many sites, shapes and spins in r²SCAN and HSE06, on an earlier build. HSE06 relaxed those starts. To find two states that a downhill path joins, one charge's structure is then given the other charge and relaxed. Each method relaxed both states at those spins, and followed each along the line through the minima, with closed shells kept unpolarised. Lower electronic states were searched for at both minima's structures, and not at the other points. The points take a looser SCF tolerance than the default, which moved a test's energy by under 0.2 meV. Where the carrier leaves its orbital on the defect, the difference of the two curves is extended as a straight line. Levels have Kumagai and Oba's correction (Phys. Rev. B 89, 195205), and count from that method's own band edges. The ions beyond the cell are added, as a second vibration that a point charge displaces, to the relaxation energies, Huang–Rhys factors, light, barriers and cross-sections. Cross-sections follow Alkauskas, Yan and Van de Walle (Phys. Rev. B 90, 075202), on each method's anharmonic curves. All take HSE06's electron–phonon coupling with the bands within 26 meV of the edge, uncorrected for the cell's charge, and a point charge's Sommerfeld factor at HSE06's harmonic mean mass. That analysis is by our own code. There is no spin–orbit coupling, dispersion term, vibrational entropy or narrowing of the gap by vibrations.", "lab_check": {"result": "This kind missed most of the marks that were set before it was compared with measurements. Only its levels passed. The figures are HSE06's, mostly for Si, Ge and GaN, and no gate oxide or silicon nitride was checked.", "levels": "Passed in HSE06 and DD-r²SCAN, and missed in the other two. 55 of 57 were found, and missed by 0.13 eV on average (10% of the gap), and by up to 0.67. DD-r²SCAN's missed by 0.13, HISS's by 0.18 and r²SCAN's by 0.28. Differences within a host missed by 0.14 eV, which is 90% of their mean size, though those over 0.2 eV had the right sign in 93% of pairs. The only three in oxides (Ga₂O₃ and ZnO) were all about 0.4 eV too shallow (34 to 71% of their depth). HSE06's gaps of GaN and AlN are 8% too narrow, and the other hybrids' 5 to 16% too wide. Oxides' gaps may be further off.", "relaxation_energies": "Missed. 20 were too large by 0.17 eV on average (53% of the measured mean), as an offset and not a factor, and the other hybrids' were larger still. In GaN about 0.07 eV of that comes from how the measured ones are defined. Changes within a host were good to 28%, and those over 0.1 eV had the right sign in 96% of pairs. Ten phonon energies were 37% too low, largely as they leave out the ions beyond the cell.", "light": "Missed. All 16 energies were too low, by 0.45 eV on average (17%; DD-r²SCAN's missed by 12% and HISS's by 11%) and by up to 1.3 in ZnO, though changes over 0.2 eV within a host all had the right sign. Ten widths in GaN were within 11% on average, but their order was unreliable.", "cross_sections": "Missed badly. 30 of 44 got a value. The 16 that release under three times their relaxation energy were off by a median factor of 10, and by up to 10⁵. The other 14 were off by a median factor of about 6,000, and by up to 10¹⁰ or more, nearly all too low, as were all 7 at attractive centres.", "barriers": "Missed. The cross-sections' own had a value for only 11, which missed by 0.02 eV on average, or as much as their size. Of the 16 classical barriers on the curves, 8 were under 0.1 eV, and the rest were 0.12 to 2.3 eV. So a high barrier or a small cross-section here doesn't show that the real capture is slow."}, "known_error": "A random sample, of 69 levels of 25 defects, was repeated in HSE06 in a cell about twice as large, at one k-point. In gaps over 2 eV the levels moved by 0.3% of the gap on average, the relaxation energies by 1.5% of their mean and the barriers by 5% of theirs. In narrower gaps those were 1.3%, 7% and 27%, the last mostly in a few cases. Cross-sections typically moved under twofold, but at worst by over 10⁵ (in Ge). By the later, fuller set of those repeats, about one in nine distances between the minima, and one in seven Huang–Rhys factors, moved by 10% or more. Searching 26 crossings in all coordinates changed their barriers by about 20% of their mean, and lowered 5 by over 0.1 eV. In a small cell, VASP's HSE06 repeated 172 sums of the two relaxation energies to 0.3% of their mean in the wider gaps, and to 0.5% in the narrower. In one more it ended in another electronic state, and was 55% higher. A barrier that rests on an extended curve is rough. Searching 61 defects again, with three times the random moves, found a lower state at 7 of their 183 stable charges (4%).", "definitions": "Q is the mass-weighted distance along the straight line from the higher charge's minimum (x = 0) to the lower's (x = 1). A charge's relaxation energy is its energy at the other's structure above its own minimum. Its phonon energy is from the cell's curvature along Q about that minimum, and its Huang–Rhys factor counts the phonons in its relaxation. A barrier on the curves is the least classical energy at which the two states meet, with the carrier at its band's edge. Tunnelling or a crossing off the line can make a real activation energy far lower, and a repulsive centre's field adds to it. Marcus's is (released − λ)²/4λ, for the mean relaxation energy λ, where the two are within twofold. A capture is inverted if it releases more than the final charge's relaxation energy. Light's energies are vertical ones, between the level and that band's edge. They're given where they lie in the gap and both charges keep the carrier on the defect, and don't show that it glows. A width is at half height, for a Gaussian. It takes one vibration along the line for all those in the cell, and so is narrower than they would give wherever soft and stiff ones both take part. A cross-section is for direct capture by many phonons alone, into one final structure, and is the coefficient over √(3kT/m), with the density-of-states mass. It leaves out capture through excited or hydrogen-like states, other vibrations, Auger capture and light, so a real one can be far larger. The carrier is taken to be in its band, though many oxides trap holes by themselves. A host's atom between the sites, with an empty site beside it, has sometimes just swung aside by about 1 Å, with its bonds whole. A small v is a vacancy.", "band_gap_eV": {"HSE06": 3.21, "DD-r²SCAN": 3.69, "HISS": 4.06, "r²SCAN": 2.36}, "level_above_valence_band_eV": {"HSE06": 1.74, "DD-r²SCAN": 1.88, "HISS": 1.81, "r²SCAN": 1.54}, "distance_between_the_minima_u½Å": {"HSE06": 1.21, "DD-r²SCAN": 1.21, "HISS": 1.24, "r²SCAN": 1.15}, "longest_move_of_an_atom_Å": {"HSE06": 0.14, "DD-r²SCAN": 0.14, "HISS": 0.14, "r²SCAN": 0.13}, "part_of_each_relaxation_energy_from_ions_beyond_the_cell_eV": 0.14, "states": [{"charge": 0, "net_spin_μB": 4, "structure_in_HSE06": "One In lies on a 4-fold site of Ga, with 4 N at 2.10 to 2.14 Å. One Mn lies on a 4-fold site of Ga, with 4 N at 1.92 to 2.03 Å. Those two atoms are 3.18 Å apart.", "relaxation_energy_eV": {"HSE06": 0.66, "DD-r²SCAN": 0.65, "HISS": 0.72, "r²SCAN": 0.58}, "phonon_energy_meV": {"HSE06": 58, "DD-r²SCAN": 58, "HISS": 61, "r²SCAN": 56}, "Huang_Rhys_factor": {"HSE06": 10.0, "DD-r²SCAN": 10.0, "HISS": 11.0, "r²SCAN": 9.4}}, {"charge": -1, "net_spin_μB": 5, "structure_in_HSE06": "One In lies on a 4-fold site of Ga, with 4 N at 2.08 to 2.11 Å. One Mn lies on a 4-fold site of Ga, with 4 N at 2.06 to 2.07 Å. Those two atoms are 3.21 Å apart.", "relaxation_energy_eV": {"HSE06": 0.73, "DD-r²SCAN": 0.73, "HISS": 0.82, "r²SCAN": 0.62}, "phonon_energy_meV": {"HSE06": 55, "DD-r²SCAN": 56, "HISS": 58, "r²SCAN": 53}, "Huang_Rhys_factor": {"HSE06": 12.0, "DD-r²SCAN": 12.0, "HISS": 13.0, "r²SCAN": 11.0}}], "electron_capture": {"reaction": "In_Ga–Mn_Ga(0) + e⁻ → In_Ga–Mn_Ga(-1)", "centre": "neutral", "energy_released_eV": {"HSE06": 1.48, "DD-r²SCAN": 1.81, "HISS": 2.25, "r²SCAN": 0.83}, "barrier_on_the_curves_eV": {"r²SCAN": 0.02}, "Marcus's_barrier_eV": {"HSE06": 0.22, "DD-r²SCAN": 0.45, "HISS": 0.7, "r²SCAN": 0.02}, "emitted_light_eV": {"HSE06": 0.75, "DD-r²SCAN": 1.08, "HISS": 1.43, "r²SCAN": 0.21}, "its_width_at_0_K_eV": {"HSE06": 0.52, "DD-r²SCAN": 0.53, "HISS": 0.57}, "absorbed_light_that_frees_the_carrier_eV": {"HSE06": 2.14, "DD-r²SCAN": 2.46, "HISS": 2.97, "r²SCAN": 1.41}, "direct_multiphonon_cross_section_at_300_K_cm²": {"HSE06": 5.5e-19, "DD-r²SCAN": 2.1e-20, "HISS": 8.1e-22, "r²SCAN": 1.4e-17}, "its_range_among_the_hybrids_in_decades": 2.8, "in_HSE06": {"coupling_eV_per_u½Å": 0.0034, "coupling_taken_at": "In_Ga–Mn_Ga(-1)", "Sommerfeld_factor_at_300_K": 1.0, "coefficient_at_300_K_cm³_per_s": 1.4e-11, "cross_section_cm²": {"150 K": 5.3e-19, "450 K": 7.6e-19}, "its_activation_energy_near_300_K_eV": 0.01}}, "hole_capture": {"reaction": "In_Ga–Mn_Ga(-1) + h⁺ → In_Ga–Mn_Ga(0)", "centre": "attractive", "energy_released_eV": {"HSE06": 1.74, "DD-r²SCAN": 1.88, "HISS": 1.81, "r²SCAN": 1.54}, "barrier_rests_on_an_extended_curve_in": "HSE06, DD-r²SCAN, HISS and r²SCAN", "Marcus's_barrier_eV": {"HSE06": 0.39, "DD-r²SCAN": 0.51, "HISS": 0.35, "r²SCAN": 0.37}, "emitted_light_eV": {"HSE06": 1.08, "DD-r²SCAN": 1.23, "HISS": 1.09, "r²SCAN": 0.96}, "its_width_at_0_K_eV": {"HSE06": 0.45, "DD-r²SCAN": 0.45, "HISS": 0.47, "r²SCAN": 0.43}, "absorbed_light_that_frees_the_carrier_eV": {"HSE06": 2.46, "DD-r²SCAN": 2.61, "HISS": 2.63, "r²SCAN": 2.16}, "doubts_on_the_cross_section": "An attractive centre often captures much faster through its hydrogen-like states.", "direct_multiphonon_cross_section_at_300_K_cm²": {"HSE06": 4.8e-18, "DD-r²SCAN": 2.8e-19, "HISS": 5.3e-18, "r²SCAN": 1.4e-17}, "its_range_among_the_hybrids_in_decades": 1.3, "in_HSE06": {"coupling_eV_per_u½Å": 0.033, "coupling_taken_at": "In_Ga–Mn_Ga(0)", "Sommerfeld_factor_at_300_K": 12.0, "coefficient_at_300_K_cm³_per_s": 4.8e-11, "cross_section_cm²": {"150 K": 4.3e-18, "450 K": 1e-17}, "its_activation_energy_near_300_K_eV": 0.03}}, "agreement_between_methods": {"the_level_lies": {"in the gap's upper half": "HSE06, DD-r²SCAN and r²SCAN", "in the gap's lower half": "HISS"}, "the_lower_barrier_on_the_curves_is": {"the electron's": "HSE06, DD-r²SCAN and r²SCAN", "neither, within 0.05 eV or both too high": "HISS"}, "the_electron's_capture_is": {"inverted": "HSE06, DD-r²SCAN, HISS and r²SCAN"}, "the_hole's_capture_is": {"inverted": "HSE06, DD-r²SCAN, HISS and r²SCAN"}, "range_of_λ_among_the_hybrids_as_percent_of_its_mean": 11}, "atoms_in_HSE06": {"orbital_that_takes_the_carrier": "By Löwdin's projections at x = 0.5 and one k-point, which can make like atoms differ, it has 45% on Mn1 (mostly d), 20% on N2 (mostly p) and 17% on N1 (mostly p), and 1% on the half of the atoms that is furthest from the defect.", "bonds_and_near_distances_that_change_most_Å_from_0_to_-1": ["N2–Mn1 1.918 → 2.068", "N1–Mn1 1.915 → 2.058", "N1–In1 2.141 → 2.077", "Ga1–N2 1.966 → 1.901", "N2–Ga2 1.964 → 1.902", "N3–Mn1 2.024 → 2.073"], "columns": "atom | place at x = 0, in Å from the defect's middle | move to x = 1, in Å | moments at x = 0 and 1, in μB | Bader charges likewise", "nearest_atoms": ["In1 | 0.79 -0.45 -1.31 | 0.01 -0.01 -0.01 | 0.01 0.02 | 1.58 1.58", "Mn1 | -0.79 0.45 1.31 | -0.04 0.02 -0.02 | 3.65 4.40 | 1.56 1.32", "N1 | 0.82 -0.48 0.83 | 0.08 -0.04 -0.08 | 0.00 0.07 | -1.60 -1.70", "N2 | -0.76 0.44 3.23 | -0.04 0.02 0.13 | -0.02 0.07 | -1.60 -1.73", "N3 | -0.80 2.35 0.61 | 0.01 0.07 -0.03 | 0.08 0.07 | -1.71 -1.73", "N4 | -2.43 -0.49 0.60 | -0.06 -0.04 -0.03 | 0.08 0.07 | -1.71 -1.73", "N5 | -0.93 0.54 -2.01 | 0.00 0.00 -0.01 | 0.00 0.01 | -1.67 -1.67", "N6 | 2.51 0.52 -2.01 | 0.01 0.01 -0.02 | 0.00 0.00 | -1.67 -1.67", "N7 | 0.80 -2.44 -2.01 | 0.00 -0.01 -0.02 | 0.00 0.00 | -1.67 -1.67", "Ga1 | -2.38 -0.48 3.84 | 0.01 0.01 0.03 | 0.01 0.02 | 1.69 1.69", "Ga2 | -0.78 2.31 3.85 | -0.01 -0.02 0.02 | 0.01 0.02 | 1.69 1.69"]}, "curves_in_HSE06": {"columns": "x | Q in u½Å | the cell's energy in eV above its own minimum, of In_Ga–Mn_Ga(0) | of In_Ga–Mn_Ga(-1). Brackets mark a point that the curve leaves out, as one charge's electrons are changing their state there or before it, and a dash one that wasn't obtained.", "points": ["-1.83 | -2.22 | 2.627 | –", "-1.39 | -1.69 | 1.424 | (3.652)", "-0.95 | -1.15 | 0.624 | 2.399", "-0.50 | -0.60 | 0.159 | 1.357", "0.00 | 0.00 | 0.000 | 0.582", "0.25 | 0.30 | 0.036 | 0.320", "0.50 | 0.61 | 0.140 | 0.139", "0.75 | 0.91 | 0.303 | 0.034", "1.00 | 1.21 | 0.518 | 0.000", "1.50 | 1.82 | 1.084 | 0.131", "2.09 | 2.53 | (1.877) | 0.583", "2.71 | 3.29 | – | 1.382", "3.40 | 4.12 | – | 2.580"]}, "host_crystal": {"primitive_cell_Å": ["3.1839 0.0000 0.0000", "-1.5920 2.7574 0.0000", "0.0000 0.0000 5.1846"], "supercell_matrix": [[3, -1, 1], [-2, -3, 2], [1, -2, -2]], "nearest_image_Å": 12.6, "means_over_directions_in_r²SCAN": {"optical_permittivity": 5.43, "static_permittivity": 9.95, "mean_longitudinal_optical_phonon_meV": 91}, "masses_of_one_band_and_valley_in_HSE06": {"electron": {"density_of_states": 0.2, "harmonic_mean": 0.2}, "hole": {"density_of_states": 1.4, "harmonic_mean": 0.51}}}, "run_times": ["HSE06 relaxation and search for lower electronic states in our DFT code, 3 runs (156 atoms): 36 to 51 s each on one H100.", "HSE06 in our DFT code: both charges' relaxations, the points of both curves, and the searches for lower electronic states (156 atoms): 242 s on one H100.", "HSE06 relaxation of the perfect supercell, and band edges in the primitive cell, in our DFT code (156 atoms): 19 s on one H200.", "HSE06 electron–phonon couplings with the band edges in our DFT code (156 atoms): 174 s on one H100.", "DD-r²SCAN in our DFT code: both charges' relaxations, the points of both curves, and the searches for lower electronic states (156 atoms): 298 s on one H100.", "DD-r²SCAN relaxation of the perfect supercell, and band edges in the primitive cell, in our DFT code (156 atoms): 17 s on one H200.", "HISS in our DFT code: both charges' relaxations, the points of both curves, and the searches for lower electronic states (156 atoms): 329 s on one H100.", "HISS relaxation of the perfect supercell, and band edges in the primitive cell, in our DFT code (156 atoms): 28 s on one H200.", "r²SCAN in our DFT code: both charges' relaxations, the points of both curves, and the searches for lower electronic states (156 atoms): 1,509 s on 32 vCPUs (AMD EPYC 9755).", "r²SCAN relaxation of the perfect supercell, and band edges in the primitive cell, in our DFT code (156 atoms): 12 s on one H200."]}